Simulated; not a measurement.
{"title": "Electromigration: the electrons' wind on Si as it jumps into a vacancy of TiSi2", "method": "Plane-wave PAW DFT, at 570 eV with a Fermi–Dirac smearing of 0.1 eV and no spin–orbit coupling, in a cell of 96 sites at the cold lattice. r²SCAN relaxed this named jump's ends, from shaken starts, and its path, by a nudged elastic band of five images that also tried three routes to the side, and searched its start and top for lower electronic states. Other routes through the crystal weren't searched here. On a spline through that band, and with no further relaxation, 9 images (half of them by symmetry) gave self-consistent Hamiltonians on 4×4×4 k-points, which the program projected on s, p and d orbitals on 2×2×2. The highest energy is that of a parabola through the top three. The wind is from our own script, and not from that program. It sets each Hamiltonian into the infinite crystal, solves for the scattered waves at the Fermi level (broadened by 0.06 eV) to all orders, fills them as a current would with one relaxation time for all, and sums their work on the atom and its yielding neighbours. Between images it interpolates the Hamiltonians by a cubic, and takes more points of that wherever the force peaks. PBEsol, RPBE and LAK take the same path, scaled to each one's own volume of the crystal, and start from the same spin state. This is a jump in the bulk, whereas atoms in a thin line mostly move along its boundaries and faces. LAK's energies aren't given.", "our tests": "From cells of 64 sites to ones of 108 or 125, r²SCAN's K changed by 1 to 11% for the own atoms of Al, Cu and Mo, by 9 µΩ·cm (over half of a value near zero) for Rh's, and by 40% for Ni in NiAl. From about 100 sites to twice as many, it changed by 7% for that jump and by 4% for one of Al in CuAl2. Twice as many images changed it by 2% or less for Mn in Cu and Nb in Al3Nb, by 3 and 12 µΩ·cm (17% and nearly all, of values near zero) for Ir in IrAl and Rh in RhSi, and by 6 to 48% for Co in Cu, Rh, Ir, W and Co2Si, whose electronic state seems to switch on the way. A band of 11 images changed it by at most 5% in five crooked jumps, and twice the broadening raised Mo's by 11%. On unrelaxed jumps in PBEsol, a rough second route through the program's own linear response gave the force at the top within about 15% in Cu and Al and 35% in Mo. The single relaxation time is untested, and matters most where electrons and holes nearly cancel.", "lab check": "This method missed its lab check. Against 14 firmly measured effective charges times resistivities, nearly all in noble or simple metals, the main method had the wrong sign in 1 (sodium, whose cold cell distorted), and erred by a factor of 1.7 on average, with a wrong sign counted as tenfold. Against 14 less certain ones it had the wrong sign in 4, and the factor was 3.3. In transition metals its sign was wrong in 3 of 4. Most measurements include the direct force, and laboratories differ severalfold. We found none for Ru, Mo, Rh, Ir, W or a compound.", "host": {"formula": "TiSi2", "structure": "C54", "space group": "Fddd (70)", "a, b and c in r²SCAN, Å": [4.779, 8.229, 8.523]}, "jump": {"sites": "from the Si site to another", "length, Å": 2.67, "in units of a, b and c": [0.0, 0.32, 0.0], "its path, in r²SCAN": "With its copies this jump leads only among a few sites, so it carries no matter by itself."}, "result": {"about": "K is the current's work over the whole jump, divided by the jump's length, the charge e and the current density. It's negative where the atom is pushed along the electrons' flow, towards the anode, and K over the metal's resistivity is the wind's part of this jump's effective charge Z*. The field's direct force isn't in it. An element's measured Z* combines all the jumps that carry it through the crystal, and a solute's also has the flow of vacancies around it.", "the wind's coefficient K, in µΩ·cm, for a current along the jump": {"r²SCAN": -105, "PBEsol": -91, "RPBE": -100, "LAK": -108}, "K with the Fermi level 0.05 eV lower and higher, in r²SCAN": [-103, -115], "direction": "As calculated, with the current along the jump, the wind pushes it along the electrons' flow in each method, and their range is 17% of their mean. K's real sign may be the opposite, since this method often had the wrong sign against the few, uncertain measurements in transition metals.", "the size of its mean force at 10 MA/cm², in r²SCAN, eV/µm": 0.1, "the highest energy over the start, with no current, eV": {"r²SCAN": 0.27, "PBEsol": 0.34, "RPBE": 0.28}, "rates": {"about": "The common logarithm of (kT/h) exp(−E/kT), per second, for this jump once the vacancy is there, with the highest energy as E. The prefactor is assumed, so it may be a power of ten or two off. In our tests, larger cells changed such barriers by up to 7%, or by up to about 2.5 powers of ten at 105 °C.", "105 °C": {"r²SCAN": 9.3, "PBEsol": 8.4, "RPBE": 9.2}, "400 °C": {"r²SCAN": 11.1, "PBEsol": 10.6, "RPBE": 11.1}}}, "along the path, in r²SCAN": {"the atom's progress along the jump at each image, Å": [0.07, 0.38, 0.69, 1.01, 1.34, 1.66, 1.98, 2.3, 2.61], "energy at each image, eV": [0.0, 0.09, 0.21, 0.26, 0.27, 0.26, 0.21, 0.09, 0.0], "K in each stretch between images, µΩ·cm": [25, -47, -183, -230, -230, -183, -47, 25], "its nearest atoms in r²SCAN, Å": {"at the start": ["2 Si at 2.48", "2 Ti at 2.56", "2 Ti at 2.72", "2 Si at 2.82", "1 Ti at 2.83"], "at the top": ["2 Ti at 2.48", "4 Si at 2.56"]}, "the whole defect's resistivity, µΩ·cm per at.%": {"by our script, with Ziman's formula, along the jump": {"at the start": 27.9, "at the middle image": 30.6}, "at the start, as a mean over directions": {"by that formula": 28.9, "by the program's own solver, in r²SCAN": 28.4}}}, "series": ["The electrons' wind on the host atoms in conductors for wiring"], "structures, in r²SCAN": {"crystal": {"primitive vectors, Å": [[2.3894, 4.1146, 0.0], [-2.3894, 4.1146, 0.0], [2.3894, 0.0, 4.2614]], "atoms, Å": ["Ti 1.1947 6.172 2.1307", "Ti 0 4.1146 0", "Si 1.1947 0.7206 2.1307", "Si 1.1947 3.394 2.1307", "Si 0 1.3367 0", "Si 0 6.8926 0"], "supercell, in primitive vectors": [[0, 2, 2], [-2, 0, 2], [1, -3, 0]]}, "the jump's two sites, Å": [[1.1947, 0.7206, 2.1307], [1.1947, 3.394, 2.1307]], "the atom and its nearest at the start, from its first site": ["Si 0 0.068 0", "Si -1.165 0.655 -2.105", "Si 1.165 0.655 2.105", "Ti -1.196 -0.719 2.125", "Ti 1.196 -0.719 -2.125", "Ti -2.405 1.341 0.004", "Ti 2.405 1.341 -0.004", "Si -2.387 -1.432 -0.003", "Si 2.387 -1.432 0.003", "Ti 0 -2.763 0", "Si -1.192 2.071 2.145", "Si 1.192 2.071 -2.146", "Si -1.194 -2.049 -2.133", "Si 1.194 -2.049 2.133", "Ti -1.177 3.372 -2.128", "Ti 1.177 3.372 2.128", "Si 3.583 0.623 -2.132", "Si -3.583 0.623 2.132", "Ti 3.584 -0.715 2.127", "Ti -3.583 -0.715 -2.127"], "the atom and its nearest at the top, from its first site": ["Si 0 1.346 0", "Ti 2.475 1.338 0", "Ti -2.475 1.338 0", "Si -1.209 2.094 2.125", "Si 1.209 2.094 -2.125", "Si -1.208 0.578 -2.125", "Si 1.208 0.578 2.125", "Ti -1.178 3.35 -2.109", "Ti 1.178 3.35 2.109", "Ti -1.178 -0.679 2.11", "Ti 1.178 -0.679 -2.11", "Si -2.342 4.086 0.007", "Si 2.343 4.086 -0.007", "Si -2.344 -1.414 -0.006", "Si 2.345 -1.414 0.006", "Si 1.165 4.69 -2.11", "Si -1.165 4.69 2.11", "Si -1.166 -2.014 -2.112", "Si 1.167 -2.014 2.112", "Ti 0 5.501 0", "Ti 0 -2.822 0"]}, "run_times": ["r²SCAN relaxation of the perfect crystal (6 atoms): 26 s on 8 vCPUs (AMD EPYC).", "r²SCAN relaxations and nudged elastic band in the DFT code (95 atoms): 1,682 s on 16 vCPUs (AMD EPYC).", "r²SCAN single points along a jump, with their models in local orbitals, in the DFT code (95 atoms): 2,687 s on 16 vCPUs (Intel Xeon Platinum 8488C).", "PBEsol stresses of the perfect crystal, for its volume, in the DFT code (6 atoms): 46 s on 8 vCPUs (AMD EPYC).", "PBEsol single points along a jump, with their models in local orbitals, in the DFT code (95 atoms): 2,846 s on 16 vCPUs (Intel Xeon).", "RPBE stresses of the perfect crystal, for its volume, in the DFT code (6 atoms): 32 s on 8 vCPUs (AMD EPYC).", "RPBE single points along a jump, with their models in local orbitals, in the DFT code (95 atoms): 1,273 s on 16 vCPUs (Intel Xeon 6975P-C).", "LAK stresses of the perfect crystal, for its volume, in the DFT code (6 atoms): 49 s on 8 vCPUs (AMD EPYC).", "LAK single points along a jump, with their models in local orbitals, in the DFT code (95 atoms): 5,139 s on 16 vCPUs (Intel Xeon).", "r²SCAN residual resistivity in the DFT code (95 atoms): 141 s on 16 vCPUs (AMD EPYC)."]}